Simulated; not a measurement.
{"material": "R32 Ni₃S₂(10-11) on I-4 Zr₃Te(100)", "family": "joints between two conductors", "design": {"substrate": "Zr3Te", "film": "Ni3S2", "fit": 1}, "method": "One abrupt interface between two stoichiometric slabs in vacuum, at 0 K, with the film strained to the substrate. Indices are on the axes of each space group's standard setting. Each crystal was relaxed beforehand in r²SCAN+rVV10 in VASP. The learned potential PET-MAD ranked its faces and endings, and with D3 chose the arrangement, and but for magnetic metals and some other magnets set the film's thinning and inner displacements and each slab's far face, which DFT holds as they are. r²SCAN+rVV10 in our DFT code (PAW, 480 eV, dipole correction) relaxed up to 6 Å on each side of the interface, and the same atoms of each slab alone, for up to three pairs of endings. The values are those of the pair with the highest work of separation less the cost of its two cuts, which is the potential's less what the bare slabs gain in DFT.", "check_against_measurements": {"summary": "The works were compared with published values for 30 pairs. The 6 pairs of solid elements, whose values rest on estimated surface energies, were 0.27 J/m² off (root mean square), but the 24 of a metal on a carbide, nitride or boride, mostly measured as liquid drops and then raised by 28% (the median by which the solid metals' calculated surface energies exceed their liquids' measured surface tensions), were 1.3 J/m² too high on average, and their differences hardly beat predicting none (1.15 against 1.26 J/m²). The work functions of 41 faces, nearly all of elements, were 0.31 eV off, and 0.11 eV too low on average. Works between other compounds, and the distance, are unchecked. About a fifth of the library was added after this comparison: most of its magnets, ordered alloys and semimetals, every crystal of over 24 atoms, and those with Pr, Nd or a noble gas.", "properties": {"work of separation": {"bar": "missed, with an error in a change of 1.18 J/m², against a bar of 0.45 and 1.44 for predicting no change", "least_change_taken_as_resolved": "1.45 J/m²"}, "contact potential": {"bar": "missed, with an error in a change of 0.41 eV, against a bar of 0.30 and 0.82 for predicting no change", "least_change_taken_as_resolved": "0.45 eV"}}}, "warnings": ["Nothing tests how far the two crystals would react in time, or whether this interface could be grown. Other faces, endings or oxygen contents can give very different values."], "caution": "Some of these results are doubtful; see the notes after them.", "substrate": {"formula": "Zr3Te", "space_group": "I-4", "lattice_lengths_A": [11.365, 11.365, 5.649], "face": "(100)", "cells_in_the_ending": 1, "outer_planes_before_relaxing": "Zr₂, ZrTe at 0.9 Å, ZrTe at 1.5 Å, Zr₂ at 2.2 Å", "on_the_relaxed_bare_face": "each element's outermost atom lies at a depth of 0.0 Å for Zr and 0.1 Å for Te", "bare_work_function_eV": 3.25}, "film": {"formula": "Ni3S2", "space_group": "R32", "lattice_lengths_A": [5.659, 5.659, 7.032], "face": "(10-11)", "cells_in_the_ending": 1, "outer_planes_before_relaxing": "NiS, Ni at 1.0 Å, NiS at 2.0 Å", "on_the_relaxed_bare_face": "each element's outermost atom lies at a depth of 0.0 Å for S and 0.1 Å for Ni", "note": "The lattice lengths are the unstrained crystal's, and the bare levels the strained film's.", "bare_work_function_eV": 4.71}, "fit": "4 cells of Ni₃S₂(10-11) on 1 of Zr₃Te(100), with [1-210] along [001], in 64.2 Å² and 108 atoms; the film is strained by −0.2% and −0.6% in the plane and +0.5% along its normal", "values": {"work_of_separation_J_per_m2": 2.86, "shortest_distance_across_A": 2.49, "contact_potential_eV": 1.46}, "standard_errors": {}, "definitions": {"work_of_separation_J_per_m2": "The energy to part the interface into two relaxed slabs, with the film still strained.", "shortest_distance_across_A": "The shortest distance between an atom of the substrate and one of the film.", "contact_potential_eV": "The film's work function less the substrate's, on the bare faces that join."}, "search": ["the learned potential PET-MAD, with D3's dispersion, relaxed 96 placings of 3 pairs of endings, and has a work of separation of 2.93 J/m² for this one", "Zr₃Te ends, before relaxing and in one cell of its face, in Zr₂, ZrTe at 0.9 Å, ZrTe at 1.5 Å, Zr₂ at 2.2 Å", "Ni₃S₂ ends, before relaxing and in one cell of its face, in NiS, Ni at 1.0 Å, NiS at 2.0 Å", "Ni₃S₂ is chiral, and the search may have laid it in either hand"], "other_endings": ["in the same DFT with Zr₃Te ending in Zr, ZrTe at 0.7 Å, Zr at 0.9 Å, ZrTe at 1.6 Å, which ranks 0.22 J/m² behind: contact potential +1.54 eV and work of separation 2.63 J/m², with a bare work function of 3.16 eV for Zr₃Te and Ni–Te nearest across (its joined cell's furthest atom, of Ni, moved 1.72 Å; less sure, for a rearranged joined cell and the start of a reaction or of mixing)", "in the same DFT with Zr₃Te ending in ZrTe, Zr at 0.8 Å, Zr₂ at 1.4 Å, ZrTe at 2.1 Å, which ranks 0.34 J/m² behind: contact potential +1.06 eV and work of separation 2.53 J/m², with a bare work function of 3.65 eV for Zr₃Te and S–Zr nearest across (its joined cell's furthest atom, of Ni, moved 1.83 Å; less sure, for a rearranged joined cell and the start of a reaction or of mixing)"], "bonding": "shortest distance across 2.49 Å (S–Zr, the film's atom first); contacts within 1.17 times their covalent radii and 0.7 Å of both atoms' shortest: S–Zr 9.3 per nm² at 2.49–2.77 Å, Ni–Te 3.1 per nm² at 2.54–2.56 Å, Ni–Zr 20.2 per nm² at 2.56–3.06 Å", "structure": {"cell_A": [[5.649, 0.0, 0.0], [0.0, 11.365, 0.0], [0.0, 0.0, 40.96]], "symbols": "Zr Zr Te Zr Zr Te Zr Zr Zr Zr Te Zr Zr Te Zr Zr Zr Zr Te Zr Zr Te Zr Zr Zr Zr Te Zr Zr Te Zr Zr Zr Zr Te Zr Zr Te Zr Zr Zr Zr Te Zr Zr Te Zr Zr Ni S Ni S Ni Ni S Ni S Ni Ni S Ni S Ni Ni S Ni S Ni Ni S Ni S Ni Ni S Ni S Ni Ni S Ni S Ni Ni S Ni S Ni Ni S Ni S Ni Ni S Ni S Ni Ni S Ni S Ni Ni S Ni S Ni", "substrate_atoms": 48, "positions_from_the_learned_potential_A": [[1.4, 6.01, 6.64], [2.75, 8.56, 7.02], [4.21, 5.9, 6.87], [0.04, 2.4, 7.4], [2.69, 3.63, 8.05], [1.1, 10.94, 7.73], [5.63, 8.12, 8.3], [3.97, 11.13, 8.81], [0.17, 4.78, 9.3], [2.71, 6.82, 9.44], [4.33, 2.4, 10.03], [1.47, 1.55, 10.08], [1.54, 9.75, 10.53], [4.38, 8.97, 10.79], [2.6, 4.49, 11.35], [0.24, 6.63, 11.59], [4.11, 0.22, 11.98], [0.07, 3.21, 12.49], [1.28, 0.37, 12.78], [2.75, 7.8, 12.84], [5.57, 9.25, 13.59], [4.11, 5.32, 13.65], [2.9, 2.47, 13.94], [1.29, 5.47, 14.45], [3.04, 10.43, 14.88], [5.43, 1.17, 15.12], [1.54, 8.09, 15.69], [4.36, 7.29, 15.84], [4.36, 4.08, 16.27], [1.54, 3.28, 16.42], [5.43, 10.2, 16.99], [3.04, 0.93, 17.23], [1.22, 5.92, 17.6], [2.89, 8.9, 18.15], [4.02, 6.09, 18.4], [5.57, 2.05, 18.5], [2.73, 3.55, 19.21], [1.29, 10.94, 19.44], [0.01, 8.17, 19.62], [4.13, 11.15, 20.11], [0.06, 4.68, 20.37], [2.42, 6.77, 20.66], [4.22, 2.3, 21.39], [1.37, 1.61, 21.63], [1.13, 9.89, 22.26], [3.9, 8.92, 21.88], [2.55, 4.44, 22.43], [5.58, 6.65, 22.61], [2.26, 1.74, 34.2], [4.26, 2.56, 34.32], [5.64, 1.09, 33.33], [4.24, 11.02, 32.29], [4.94, 3.17, 32.23], [2.12, 1.83, 30.29], [4.23, 2.54, 30.25], [5.62, 1.13, 29.26], [4.22, 11.08, 28.27], [4.95, 3.25, 28.25], [2.15, 1.91, 26.26], [4.24, 2.6, 26.25], [5.65, 1.33, 25.07], [4.29, 11.19, 24.2], [2.16, 0.5, 24.06], [5.09, 10.26, 34.2], [1.44, 11.08, 34.32], [2.82, 9.62, 33.33], [1.42, 8.17, 32.29], [2.11, 0.32, 32.23], [4.95, 10.36, 30.29], [1.4, 11.06, 30.25], [2.8, 9.65, 29.26], [1.4, 8.25, 28.28], [2.12, 0.42, 28.23], [4.94, 10.52, 26.24], [1.4, 11.22, 26.17], [2.78, 9.78, 25.15], [1.39, 8.31, 24.24], [4.97, 9.04, 24.2], [2.26, 7.42, 34.2], [4.26, 8.24, 34.32], [5.64, 6.78, 33.33], [4.24, 5.33, 32.29], [4.94, 8.85, 32.23], [2.12, 7.52, 30.29], [4.23, 8.22, 30.25], [5.62, 6.81, 29.26], [4.24, 5.38, 28.28], [4.95, 8.97, 28.22], [2.15, 7.63, 26.3], [4.22, 8.34, 26.23], [5.63, 6.89, 25.3], [4.37, 5.22, 24.26], [2.23, 6.29, 24.16], [5.09, 4.58, 34.2], [1.44, 5.4, 34.32], [2.82, 3.93, 33.33], [1.42, 2.49, 32.29], [2.11, 6.01, 32.23], [4.95, 4.68, 30.29], [1.4, 5.38, 30.25], [2.8, 3.97, 29.26], [1.41, 2.54, 28.26], [2.13, 6.11, 28.24], [4.98, 4.71, 26.29], [1.45, 5.47, 26.23], [2.78, 4.02, 25.19], [1.49, 2.65, 24.02], [5.53, 3.81, 22.94]], "relaxed_positions_A": [[1.4, 6.01, 6.64], [2.75, 8.56, 7.02], [4.21, 5.9, 6.87], [0.04, 2.4, 7.4], [2.69, 3.63, 8.05], [1.1, 10.94, 7.73], [5.63, 8.12, 8.3], [3.97, 11.13, 8.81], [0.17, 4.78, 9.3], [2.71, 6.82, 9.44], [4.33, 2.4, 10.03], [1.47, 1.55, 10.08], [1.54, 9.75, 10.53], [4.38, 8.97, 10.79], [2.6, 4.49, 11.35], [0.24, 6.63, 11.59], [4.11, 0.22, 11.98], [0.07, 3.21, 12.49], [1.28, 0.37, 12.78], [2.75, 7.8, 12.84], [5.57, 9.25, 13.59], [4.11, 5.32, 13.65], [2.9, 2.47, 13.94], [1.29, 5.47, 14.45], [3.04, 10.43, 14.88], [5.43, 1.17, 15.12], [1.54, 8.09, 15.69], [4.36, 7.29, 15.84], [4.36, 4.08, 16.27], [1.54, 3.28, 16.42], [5.43, 10.2, 16.99], [3.04, 0.93, 17.23], [1.21, 5.89, 17.62], [2.88, 8.93, 18.15], [4.01, 6.09, 18.4], [5.54, 2.07, 18.5], [2.7, 3.54, 19.21], [1.26, 10.97, 19.46], [0.02, 8.16, 19.59], [4.11, 11.18, 20.16], [0.08, 4.69, 20.38], [2.44, 6.76, 20.7], [4.21, 2.33, 21.39], [1.33, 1.61, 21.68], [1.15, 9.9, 22.29], [3.94, 8.93, 21.87], [2.56, 4.43, 22.48], [5.57, 6.63, 22.62], [2.27, 1.79, 34.24], [4.28, 2.61, 34.36], [5.65, 1.14, 33.37], [4.25, 11.07, 32.33], [4.95, 3.22, 32.27], [2.13, 1.88, 30.33], [4.24, 2.59, 30.29], [5.63, 1.18, 29.3], [4.24, 11.12, 28.3], [4.95, 3.28, 28.28], [2.16, 1.93, 26.27], [4.27, 2.63, 26.29], [5.67, 1.33, 25.08], [4.3, 11.21, 24.22], [2.19, 0.51, 24.09], [5.1, 10.31, 34.24], [1.45, 11.13, 34.36], [2.83, 9.67, 33.37], [1.43, 8.22, 32.33], [2.13, 0.37, 32.27], [4.96, 10.41, 30.33], [1.41, 11.11, 30.29], [2.81, 9.7, 29.3], [1.41, 8.3, 28.31], [2.12, 0.46, 28.25], [4.97, 10.52, 26.25], [1.43, 11.22, 26.2], [2.8, 9.79, 25.17], [1.41, 8.28, 24.27], [4.98, 9.07, 24.2], [2.27, 7.47, 34.24], [4.28, 8.29, 34.36], [5.65, 6.83, 33.37], [4.25, 5.38, 32.33], [4.95, 8.9, 32.27], [2.13, 7.57, 30.33], [4.24, 8.27, 30.29], [5.63, 6.86, 29.3], [4.25, 5.43, 28.31], [4.96, 9.02, 28.26], [2.17, 7.65, 26.32], [4.24, 8.37, 26.26], [5.64, 6.9, 25.34], [4.4, 5.22, 24.31], [2.3, 6.3, 24.2], [5.1, 4.63, 34.24], [1.45, 5.45, 34.36], [2.83, 3.98, 33.37], [1.43, 2.54, 32.33], [2.13, 6.06, 32.27], [4.96, 4.73, 30.33], [1.41, 5.43, 30.29], [2.81, 4.02, 29.3], [1.42, 2.59, 28.3], [2.14, 6.16, 28.28], [5.01, 4.72, 26.33], [1.48, 5.5, 26.28], [2.81, 4.05, 25.24], [1.51, 2.64, 24.08], [5.52, 3.8, 22.99]], "largest_force_eV_per_A": 0.04}, "notes_on_the_results": {"warnings": ["The joined cell has rearranged, moving an atom of Ni in Ni₃S₂ by 1.4 Å, and another search could end elsewhere.", "The crystals have begun to react or mix, and the values include that. These atoms have lost at least half of their shortest bonds to their own crystal, and are bonded to the other: 1 Ni of Ni₃S₂ (from Ni to Te)."]}, "run_times": ["structure search with the learned potential PET-MAD and D3 (108 atoms): 198 s on 16 vCPUs (Intel Xeon).", "r²SCAN+rVV10 relaxation of a slab in our DFT code, 7 runs (48 to 108 atoms): 46 to 739 s each on 16 vCPUs (AMD EPYC, Intel Xeon).", "r²SCAN+rVV10 single point of a slab in our DFT code, 7 runs (48 to 108 atoms): 97 to 445 s each on 16 vCPUs (AMD EPYC, Intel Xeon)."]}